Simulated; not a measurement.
{"formula": "Mg5Zr4", "space_group": "I4/mmm", "property": "relaxed structure and formation energy", "method": {"name": "r²SCAN", "program": "dft", "known_error": "On alloys and other crystals with few anions or none in our tests, it missed measured formation enthalpies by 0.05 eV per atom and volumes by 1.5% on average. Its competing phases and elements may have used any of our builds. Put on one zero, their energies agreed within 0.13 meV per atom in nine of ten, but about one magnetic run in fifty ended in another state."}, "notes": ["A learned potential took the relaxation's first steps, and DFT finished it. No distortion of lower symmetry was looked for, except any that an order of spins or orbitals brings, so the crystal may be unstable against one.", "The hull is built from a list of measured and predicted phases of these elements, in the same method. Most of those were relaxed by a learned potential and then loosely by DFT, which in a few left the potential's cell as it was.", "In our tests the cohesive energies of 22 transition metals missed by 0.4 eV per atom on average, and a compound carries its elements' errors in proportion.", "The states at the Fermi level are averaged over about 0.1 eV.", "A label such as Mg1 counts that element's sites, in the structure's order.", "The formation energy is relative to hcp Mg and ω-Zr (lower in r²SCAN than its usual form).", "Our list of phases has no other structure of this formula, so none was compared."], "structure": {"cell": {"a": 9.86, "c": 4.217}, "sites": [["Mg", "2a", 0, 0, 0], ["Mg", "8h", 0.3304, 0.3304, 0], ["Zr", "8i", 0.3397, 0, 0]], "relaxed_in": "r²SCAN", "before_relaxation": {"source": "a calculated one from the Alexandria database", "space_group": "I4/mmm", "cell": {"a": 9.844, "c": 4.241}, "sites": [["Mg", "2a", 0, 0, 0], ["Mg", "8h", 0.3304, 0.3304, 0], ["Zr", "8i", 0.3395, 0, 0]]}}, "values": {"formation_energy_eV_per_atom": 0.012, "energy_above_hull_meV_per_atom": 33, "cohesive_energy_eV_per_atom": 3.47, "band_gap_eV": 0.0, "states_at_fermi_level_per_eV_per_atom": 0.52, "unenhanced_sommerfeld_coefficient_mJ_per_K2_per_mol_of_atoms": 1.21, "density_g_per_cm3": 3.94, "volume_Å3_per_atom": 22.78, "magnetic_order": "none", "dimensions_of_bonding": 3, "is_polar": false, "nearest_neighbours_Å": {"Zr–Zr": 3.07, "Mg–Mg": 3.08}, "neighbours": {"Mg1": "8 Mg at 3.17 Å and 4 Zr at 3.35 Å [cuboctahedron]", "Mg2": "6 Mg (2 at 3.08, 2 at 3.17 and 2 at 3.34 Å) and 6 Zr (4 at 3.17 and 2 at 3.26 Å) [cuboctahedron]", "Zr": "5 Zr (4 at 3.07 and 1 at 3.16 Å) and 7 Mg (4 at 3.17, 2 at 3.26 and 1 at 3.35 Å) [cuboctahedron]"}, "lowest_mixture_of_other_formulas": [{"formula": "MgZr", "space_group": "P4/nmm", "share_of_atoms": 0.889, "formation_energy_eV_per_atom": -0.023, "structure_is_from": "OQMD"}, {"formula": "Mg", "share_of_atoms": 0.111}], "energy_above_that_mixture_meV_per_atom": 33}, "notes_on_the_results": {"notes": ["The relaxed crystal is itself among the listed phases, one from Alexandria.", "No lower state came from starting with parallel or opposed spins."]}, "run_times": {"relaxation_and_ground_state": ["The learned potential PET-MAD, first guess at the structure, which DFT may not use (9 atoms): 9 s on 4 vCPUs (AMD EPYC).", "r²SCAN single point, 11 runs: from 8 s (9 atoms, 192 k-points, light settings) to 45 s (9 atoms, 160 k-points, spin-polarised, light settings) on 4 vCPUs (AMD EPYC), summing to 3.8 min.", "r²SCAN single point (18 atoms, 96 k-points, spin-polarised, light settings): 16 s on 16 vCPUs (AMD EPYC).", "r²SCAN relaxation (9 atoms, 180 k-points, 5 steps): 21 s on 4 vCPUs (AMD EPYC).", "r²SCAN single point with band energies (9 atoms, 320 k-points, bands at 129 k-points): 8 s on 16 vCPUs (AMD EPYC).", "Together these used 24 vCPU-minutes."]}}